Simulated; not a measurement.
{"series": "Wet etching by H₂SO₄, with 3 further water molecules: Si–OSiH₃, with OSiH₃ or CH₃ on the centre", "what_changes": "the number of CH₃ groups on the centre", "about": "These values are gathered from the members' own records, and the series may have further members that aren't given here. A pair of members is compared in the methods that have both. The methods disagree on it if two put it in opposite orders, each by more than any stated margin, and it's otherwise too close to tell if one is within that margin. Signs are counted likewise. A percentage is null where the mean size is within the margin. Agreement between methods doesn't show that they're right.", "quantities": [{"quantity": "the free-energy barrier at 25 °C, in kJ/mol, as the largest rise from the separate reactants, their complex or an intermediate", "methods_and_checks": ["Each cluster is a free molecule, whose name gives the bond that breaks after a dash, or as atoms 1 and 2 of its SMILES, and one step's rate isn't a film's etch rate. The functionals' values are def2-TZVPD single points by PySCF 2.15.1, in SMD water unless another continuum is named, on B3LYP-D4's structures, which a learned potential proposed, and with B3LYP-D4's vibrations. Any CCSD(T) is Psi4 1.11's DLPNO, with MP2's correction to the basis limit and ωB97M-V's solvation. The separate reactants are the cluster alone, and the etchant with its waters, each at 1 mol/L but for water, which is pure. Every method's barrier is along the path whose top is the lowest found by ωB97M-V, though it may start from a minimum beside that path, and every method's highest free energy is on that same path, which needn't be the lowest by the other methods. These calculations missed their check against measurements. ωB97M-V's barriers are 13 kJ/mol (17%) off on average for molecules in water, and order 49 of 53 clearly different pairs rightly, but its differences are about as far off as the measured ones are large. Against films' etch rates it's 27 kJ/mol (30%) off for Si, Ge and their compounds, and 44 (54%) too low for metals' oxides. It orders only 24 of 35 clear pairs of films rightly, and wrongly makes nitride faster than silica in dilute HF, and Ge slower than Si in H₂O₂.", "The etchant's parts start together, and the cost of bringing them together from a dilute bath is left out."], "members": [{"member": "Si(OSiH₃)₂(CH₃)–OSiH₃", "note": "Associative. Its zero leaves out the coming together of HSO₄⁻ and H₃O⁺ from a dilute bath, whose free energy is +21 kJ/mol by ωB97M-V at 1 mol/L, from three waters round each.", "ωB97M-V": 82.3, "PBE0-D3(BJ)": 88.4, "r²SCAN-D4": 87.8, "LC-ωPBE-D3(BJ)": 82.5, "ωB97M-V in C-PCM": 80.1}, {"member": "Si(CH₃)₃–OSiH₃", "note": "Direct. Its zero leaves out the coming together of HSO₄⁻ and H₃O⁺ from a dilute bath, whose free energy is +21 kJ/mol by ωB97M-V at 1 mol/L, from three waters round each.", "ωB97M-V": 88.1, "PBE0-D3(BJ)": 98.7, "r²SCAN-D4": 100.4, "LC-ωPBE-D3(BJ)": 92.8, "ωB97M-V in C-PCM": 85.3}], "agreement": {"margin": 4.0, "all methods": {"on_each_member's_sign": {"agree": 2, "disagree": 0}, "on_each_pair's_order": {"agree": 1, "disagree": 0}}, "PBE0-D3(BJ) against ωB97M-V": {"on_each_member's_sign": {"agree": 2, "disagree": 0}, "on_each_pair's_order": {"agree": 1, "disagree": 0}, "mean_difference": 8.35, "mean_absolute_difference_as_percent_of_the_mean_size": 9.8, "mean_absolute_difference_in_changes_between_members_as_percent_of_their_mean_size": 77.6}, "r²SCAN-D4 against ωB97M-V": {"on_each_member's_sign": {"agree": 2, "disagree": 0}, "on_each_pair's_order": {"agree": 1, "disagree": 0}, "mean_difference": 8.9, "mean_absolute_difference_as_percent_of_the_mean_size": 10.4, "mean_absolute_difference_in_changes_between_members_as_percent_of_their_mean_size": 117.2}, "LC-ωPBE-D3(BJ) against ωB97M-V": {"on_each_member's_sign": {"agree": 2, "disagree": 0}, "on_each_pair's_order": {"agree": 1, "disagree": 0}, "mean_difference": 2.45, "mean_absolute_difference_as_percent_of_the_mean_size": 2.9, "mean_absolute_difference_in_changes_between_members_as_percent_of_their_mean_size": 77.6}, "ωB97M-V in C-PCM against ωB97M-V": {"on_each_member's_sign": {"agree": 2, "disagree": 0}, "on_each_pair's_order": {"agree": 1, "disagree": 0}, "mean_difference": -2.5, "mean_absolute_difference_as_percent_of_the_mean_size": 2.9, "mean_absolute_difference_in_changes_between_members_as_percent_of_their_mean_size": 10.3}}}, {"quantity": "the path's highest free energy above the separate reactants at 25 °C, in kJ/mol", "methods_and_checks": ["Each cluster is a free molecule, whose name gives the bond that breaks after a dash, or as atoms 1 and 2 of its SMILES, and one step's rate isn't a film's etch rate. The functionals' values are def2-TZVPD single points by PySCF 2.15.1, in SMD water unless another continuum is named, on B3LYP-D4's structures, which a learned potential proposed, and with B3LYP-D4's vibrations. Any CCSD(T) is Psi4 1.11's DLPNO, with MP2's correction to the basis limit and ωB97M-V's solvation. The separate reactants are the cluster alone, and the etchant with its waters, each at 1 mol/L but for water, which is pure. Every method's barrier is along the path whose top is the lowest found by ωB97M-V, though it may start from a minimum beside that path, and every method's highest free energy is on that same path, which needn't be the lowest by the other methods. These calculations missed their check against measurements. ωB97M-V's barriers are 13 kJ/mol (17%) off on average for molecules in water, and order 49 of 53 clearly different pairs rightly, but its differences are about as far off as the measured ones are large. Against films' etch rates it's 27 kJ/mol (30%) off for Si, Ge and their compounds, and 44 (54%) too low for metals' oxides. It orders only 24 of 35 clear pairs of films rightly, and wrongly makes nitride faster than silica in dilute HF, and Ge slower than Si in H₂O₂.", "The etchant's parts start together, and the cost of bringing them together from a dilute bath is left out."], "members": [{"member": "Si(OSiH₃)₂(CH₃)–OSiH₃", "ωB97M-V": 82.3, "PBE0-D3(BJ)": 88.4, "r²SCAN-D4": 87.8, "LC-ωPBE-D3(BJ)": 82.5, "ωB97M-V in C-PCM": 80.1}, {"member": "Si(CH₃)₃–OSiH₃", "ωB97M-V": 88.1, "PBE0-D3(BJ)": 98.7, "r²SCAN-D4": 100.4, "LC-ωPBE-D3(BJ)": 92.8, "ωB97M-V in C-PCM": 85.3}], "agreement": {"margin": 4.0, "all methods": {"on_each_member's_sign": {"agree": 2, "disagree": 0}, "on_each_pair's_order": {"agree": 1, "disagree": 0}}, "PBE0-D3(BJ) against ωB97M-V": {"on_each_member's_sign": {"agree": 2, "disagree": 0}, "on_each_pair's_order": {"agree": 1, "disagree": 0}, "mean_difference": 8.35, "mean_absolute_difference_as_percent_of_the_mean_size": 9.8, "mean_absolute_difference_in_changes_between_members_as_percent_of_their_mean_size": 77.6}, "r²SCAN-D4 against ωB97M-V": {"on_each_member's_sign": {"agree": 2, "disagree": 0}, "on_each_pair's_order": {"agree": 1, "disagree": 0}, "mean_difference": 8.9, "mean_absolute_difference_as_percent_of_the_mean_size": 10.4, "mean_absolute_difference_in_changes_between_members_as_percent_of_their_mean_size": 117.2}, "LC-ωPBE-D3(BJ) against ωB97M-V": {"on_each_member's_sign": {"agree": 2, "disagree": 0}, "on_each_pair's_order": {"agree": 1, "disagree": 0}, "mean_difference": 2.45, "mean_absolute_difference_as_percent_of_the_mean_size": 2.9, "mean_absolute_difference_in_changes_between_members_as_percent_of_their_mean_size": 77.6}, "ωB97M-V in C-PCM against ωB97M-V": {"on_each_member's_sign": {"agree": 2, "disagree": 0}, "on_each_pair's_order": {"agree": 1, "disagree": 0}, "mean_difference": -2.5, "mean_absolute_difference_as_percent_of_the_mean_size": 2.9, "mean_absolute_difference_in_changes_between_members_as_percent_of_their_mean_size": 10.3}}}, {"quantity": "the free energy of the whole reaction with the neutral reagent, between separate molecules with no explicit water at 25 °C, in kJ/mol", "methods_and_checks": ["Each cluster is a free molecule, whose name gives the bond that breaks after a dash, or as atoms 1 and 2 of its SMILES, and one step's rate isn't a film's etch rate. The functionals' values are def2-TZVPD single points by PySCF 2.15.1, in SMD water unless another continuum is named, on B3LYP-D4's structures, which a learned potential proposed, and with B3LYP-D4's vibrations. Any CCSD(T) is Psi4 1.11's DLPNO, with MP2's correction to the basis limit and ωB97M-V's solvation. The separate reactants are the cluster alone, and the etchant with its waters, each at 1 mol/L but for water, which is pure.", "Against eight measured equilibria, ωB97M-V's net reactions are 28 kJ/mol (109%) too favourable for the four in which HF replaces a borate's OH, and 6 (47%) off on average for the rest."], "members": [{"member": "Si(OSiH₃)₂(CH₃)–OSiH₃", "ωB97M-V": 14.0, "PBE0-D3(BJ)": 16.8, "r²SCAN-D4": 17.3, "LC-ωPBE-D3(BJ)": 14.2, "CCSD(T)": 15.5, "ωB97M-V in C-PCM": 15.3}, {"member": "Si(CH₃)₃–OSiH₃", "ωB97M-V": -4.0, "PBE0-D3(BJ)": -3.1, "r²SCAN-D4": -1.0, "LC-ωPBE-D3(BJ)": -4.8, "CCSD(T)": -2.4, "ωB97M-V in C-PCM": -0.6}], "agreement": {"margin": 4.0, "all methods": {"on_each_member's_sign": {"agree": 1, "disagree": 0, "too_close_to_tell": 1}, "on_each_pair's_order": {"agree": 1, "disagree": 0}}, "PBE0-D3(BJ) against ωB97M-V": {"on_each_member's_sign": {"agree": 1, "disagree": 0, "too_close_to_tell": 1}, "on_each_pair's_order": {"agree": 1, "disagree": 0}, "mean_difference": 1.85, "mean_absolute_difference_as_percent_of_the_mean_size": 20.6, "mean_absolute_difference_in_changes_between_members_as_percent_of_their_mean_size": 10.6}, "r²SCAN-D4 against ωB97M-V": {"on_each_member's_sign": {"agree": 1, "disagree": 0, "too_close_to_tell": 1}, "on_each_pair's_order": {"agree": 1, "disagree": 0}, "mean_difference": 3.15, "mean_absolute_difference_as_percent_of_the_mean_size": 35.0, "mean_absolute_difference_in_changes_between_members_as_percent_of_their_mean_size": 1.7}, "LC-ωPBE-D3(BJ) against ωB97M-V": {"on_each_member's_sign": {"agree": 1, "disagree": 0, "too_close_to_tell": 1}, "on_each_pair's_order": {"agree": 1, "disagree": 0}, "mean_difference": -0.3, "mean_absolute_difference_as_percent_of_the_mean_size": 5.6, "mean_absolute_difference_in_changes_between_members_as_percent_of_their_mean_size": 5.6}, "CCSD(T) against ωB97M-V": {"on_each_member's_sign": {"agree": 1, "disagree": 0, "too_close_to_tell": 1}, "on_each_pair's_order": {"agree": 1, "disagree": 0}, "mean_difference": 1.55, "mean_absolute_difference_as_percent_of_the_mean_size": 17.2, "mean_absolute_difference_in_changes_between_members_as_percent_of_their_mean_size": 0.6}, "ωB97M-V in C-PCM against ωB97M-V": {"on_each_member's_sign": {"agree": 1, "disagree": 0, "too_close_to_tell": 1}, "on_each_pair's_order": {"agree": 1, "disagree": 0}, "mean_difference": 2.35, "mean_absolute_difference_as_percent_of_the_mean_size": 26.1, "mean_absolute_difference_in_changes_between_members_as_percent_of_their_mean_size": 11.7}}}]}